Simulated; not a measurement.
{"series": "Loss of an alkene from NEtMe in Ga(NEtMe)Z2, in the gas", "what_changes": "the ligand Z, which stays", "about": "These values are gathered from the members' own records, and the series may have further members that aren't given here. A pair of members is compared in the methods that have both. The methods disagree on it if two put it in opposite orders, each by more than any stated margin, and it's otherwise too close to tell if one is within that margin. Signs are counted likewise. A percentage is null where the mean size is within the margin. Agreement between methods doesn't show that they're right.", "quantities": [{"quantity": "the reaction's enthalpy at 298 K, in kJ/mol", "methods_and_checks": ["Single points, in Gaussian bases, on PBE0-D3(BJ) structures, with shared vibrational and spin–orbit terms. CCSD(T) is in a triple-zeta basis, with MP2's correction to quadruple zeta. A member may never have been made. The check that follows covers only the members that are marked as within it. On 16 measured enthalpies of reductive elimination (of H2, CH4, SiH4 or a halogen, mostly from groups 13 and 14), ωB97M-V is off by a mean of 11 kJ/mol (3.7%), and passes the marks that were set beforehand."], "members": [{"member": "GaH2(NEtMe) (Z = H)", "ωB97M-V": 77.1, "PBE0-D3(BJ)": 91.0, "r²SCAN-D4": 83.1, "ωB97M(2)": 80.6, "CCSD(T)": 76.0}, {"member": "GaMe2(NEtMe) (Z = Me)", "ωB97M-V": 77.5, "PBE0-D3(BJ)": 91.0, "r²SCAN-D4": 83.0, "ωB97M(2)": 80.4, "CCSD(T)": 75.7}, {"member": "GaCl2(NEtMe) (Z = Cl)", "ωB97M-V": 79.2, "PBE0-D3(BJ)": 93.2, "r²SCAN-D4": 85.0, "ωB97M(2)": 82.8, "CCSD(T)": 77.9}, {"member": "Ga(NEtMe)3 (Z = NEtMe, ethylmethylamido)", "ωB97M-V": 77.5, "PBE0-D3(BJ)": 90.5, "r²SCAN-D4": 83.0, "ωB97M(2)": 79.5, "CCSD(T)": 74.0}], "agreement": {"margin": 4.0, "all methods": {"on_each_member's_sign": {"agree": 4, "disagree": 0}, "on_each_pair's_order": {"agree": 0, "disagree": 0, "too_close_to_tell": 6}}, "PBE0-D3(BJ) against ωB97M-V": {"on_each_member's_sign": {"agree": 4, "disagree": 0}, "on_each_pair's_order": {"agree": 0, "disagree": 0, "too_close_to_tell": 6}, "mean_difference": 13.6, "mean_absolute_difference_as_percent_of_the_mean_size": 17.5, "mean_absolute_difference_in_changes_between_members_as_percent_of_their_mean_size": null}, "r²SCAN-D4 against ωB97M-V": {"on_each_member's_sign": {"agree": 4, "disagree": 0}, "on_each_pair's_order": {"agree": 0, "disagree": 0, "too_close_to_tell": 6}, "mean_difference": 5.7, "mean_absolute_difference_as_percent_of_the_mean_size": 7.3, "mean_absolute_difference_in_changes_between_members_as_percent_of_their_mean_size": null}, "ωB97M(2) against ωB97M-V": {"on_each_member's_sign": {"agree": 4, "disagree": 0}, "on_each_pair's_order": {"agree": 0, "disagree": 0, "too_close_to_tell": 6}, "mean_difference": 3.0, "mean_absolute_difference_as_percent_of_the_mean_size": 3.9, "mean_absolute_difference_in_changes_between_members_as_percent_of_their_mean_size": null}, "CCSD(T) against ωB97M-V": {"on_each_member's_sign": {"agree": 4, "disagree": 0}, "on_each_pair's_order": {"agree": 0, "disagree": 0, "too_close_to_tell": 6}, "mean_difference": -1.92, "mean_absolute_difference_as_percent_of_the_mean_size": 2.5, "mean_absolute_difference_in_changes_between_members_as_percent_of_their_mean_size": null}}}, {"quantity": "the saddle point's enthalpy over the separate reactants at 298 K, in kJ/mol", "methods_and_checks": ["Single points, in Gaussian bases, on PBE0-D3(BJ) structures, with shared vibrational and spin–orbit terms. CCSD(T) is in a triple-zeta basis, with MP2's correction to quadruple zeta. A member may never have been made. The check that follows covers only the members that are marked as within it. A check on 9 measured activation energies (of β-hydride elimination from alkyls of B, Al and Ga, and of the decay of SiH4, Si2H6 and GeH4) missed its marks, as only 5 gave a saddle in PBE0. With ωB97M-V added for such saddles, 9 of the same cases give one, and ωB97M-V is off by a mean of 10 kJ/mol (6.3%), and most on Si2H6, whose saddle lies under its products. Its changes between like molecules are 83% off, and too few are clear for a verdict."], "members": [{"member": "GaH2(NEtMe) (Z = H)", "ωB97M-V": 302.7, "PBE0-D3(BJ)": 292.2, "r²SCAN-D4": 286.1, "ωB97M(2)": 305.9, "CCSD(T)": 302.6}, {"member": "GaMe2(NEtMe) (Z = Me)", "ωB97M-V": 283.2, "PBE0-D3(BJ)": 276.2, "r²SCAN-D4": 272.6, "ωB97M(2)": 286.9, "CCSD(T)": 285.1}, {"member": "GaCl2(NEtMe) (Z = Cl)", "ωB97M-V": 311.6, "PBE0-D3(BJ)": 288.1, "r²SCAN-D4": 272.5, "ωB97M(2)": 309.1, "CCSD(T)": 301.7}, {"member": "Ga(NEtMe)3 (Z = NEtMe, ethylmethylamido)", "ωB97M-V": 269.6, "PBE0-D3(BJ)": 260.7, "r²SCAN-D4": 254.0, "ωB97M(2)": 268.9, "CCSD(T)": 266.6}], "agreement": {"margin": 4.0, "all methods": {"on_each_member's_sign": {"agree": 4, "disagree": 0}, "on_each_pair's_order": {"agree": 4, "disagree": 1, "too_close_to_tell": 1}}, "PBE0-D3(BJ) against ωB97M-V": {"on_each_member's_sign": {"agree": 4, "disagree": 0}, "on_each_pair's_order": {"agree": 5, "disagree": 1}, "mean_difference": -12.5, "mean_absolute_difference_as_percent_of_the_mean_size": 4.3, "mean_absolute_difference_in_changes_between_members_as_percent_of_their_mean_size": 35.1}, "r²SCAN-D4 against ωB97M-V": {"on_each_member's_sign": {"agree": 4, "disagree": 0}, "on_each_pair's_order": {"agree": 4, "disagree": 1, "too_close_to_tell": 1}, "mean_difference": -20.5, "mean_absolute_difference_as_percent_of_the_mean_size": 7.0, "mean_absolute_difference_in_changes_between_members_as_percent_of_their_mean_size": 59.5}, "ωB97M(2) against ωB97M-V": {"on_each_member's_sign": {"agree": 4, "disagree": 0}, "on_each_pair's_order": {"agree": 5, "disagree": 0, "too_close_to_tell": 1}, "mean_difference": 0.925, "mean_absolute_difference_as_percent_of_the_mean_size": 0.9, "mean_absolute_difference_in_changes_between_members_as_percent_of_their_mean_size": 15.5}, "CCSD(T) against ωB97M-V": {"on_each_member's_sign": {"agree": 4, "disagree": 0}, "on_each_pair's_order": {"agree": 5, "disagree": 0, "too_close_to_tell": 1}, "mean_difference": -2.77, "mean_absolute_difference_as_percent_of_the_mean_size": 1.3, "mean_absolute_difference_in_changes_between_members_as_percent_of_their_mean_size": 26.3}}}]}